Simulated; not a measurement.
{"material": "Zr₂Ga on InAs(001)", "family": "metallic compounds on III–V and II–VI semiconductors", "design": {"semiconductor": "InAs", "face": "(001)", "contact": "Zr2Ga"}, "name": "Zr₂Ga on InAs(001)", "semiconductor": "InAs", "semiconductor_face": "(001)", "contact": "Zr2Ga", "contact_structure": "relaxed from COD 1524521", "contact_space_group": "I4/mcm", "spin": "none, so any magnetic order is left out", "terminating_element": null, "segregated_element": null, "method": "Periodic cells of alternating semiconductor and contact, each with two interfaces and its own orientation of the contact, which takes the strain. The learned potential PET-MAD chose each cell's endings and arrangement. Our DFT code then relaxed all but the semiconductor's middle in r²SCAN (PAW, 480 eV). A barrier joins r²SCAN's Fermi level to the bulk's HSE06 band edges through the electrostatic potential in that middle, with spin–orbit coupling in the valence edge. It and the interface energy are means of the cell's two interfaces. The interface energy is against the bulk semiconductor and the strained contact, whose strain energy is the learned potential's, at the chemical potentials given, which are in the middle of any range that is left free, and against the pure element for any added atoms. That with no reservoir has each cell at the potentials that favour it least, of those that the two crystals allow. A relaxation has settled once its forces are under 0.12 eV/Å and the next step promises under 0.03 eV, or once they are under 0.35 eV/Å and two steps have gained under 0.03 eV.", "check_against_measurements": {"summary": "This method failed its comparison with measurements on such contacts. Against 47 published barriers of cleanly laid contacts on III–V crystals, nearly all pure metals and two on an antimony-covered face, it was 0.30 eV off (root mean square), and 0.19 eV too low on average. The difference between two contacts on one crystal was 0.22 eV off, which is worse than the 0.17 eV of predicting none, though the difference between two semiconductors under one metal did beat that. These compounds, the ordered alloys and interface energies are unchecked. So these values are this method's, and aren't known to be a real contact's.", "properties": {}}, "notes": ["arsenic's chemical potential is against its layers as r²SCAN relaxed them, which lie much further apart than in grey arsenic", "every interface is clean and at 0 K; the search lets the outer 3 to 4 Å of each crystal mix, which for a reactive metal can take up most or all of the contact, as that may be only 11 Å thick", "the search is short and can miss the lowest arrangement, and the barriers have no image lowering or band bending", "the k-mesh is shifted to leave out the zone's centre, so states at a band's very edge aren't sampled; a negative barrier means that the Fermi level lies in the band, and its size is rough", "VASP supplied the band edges' small steps from the k-mesh to the true extrema, and the spin–orbit shift"], "caution": "Some of these results are doubtful; see the notes after them.", "electron_barrier_eV": -0.59, "hole_barrier_eV": 0.84, "hse06_band_gap_eV": 0.25, "interface_energy_J_per_m2": -0.27, "interface_energy_with_no_reservoir_J_per_m2": 0.17, "values_are": "means over the cells", "cells_without_a_result": 0, "barrier_standard_error_eV": 0.1, "barrier_standard_error_is": "from the 0.14 eV by which such a contact's cells usually scatter", "chemical_potentials_against_the_elements_eV": {"In": -0.39, "As": -0.39, "Zr": -0.4, "Ga": -0.81}, "cells": [{"contact_face": "(001)", "contact_strains_percent": [1.8, 1.8], "area_angstrom2": 93.3, "formula": "As42Ga20In35Zr49", "electron_barrier_eV": -0.64, "hole_barrier_eV": 0.89, "interface_energy_J_per_m2": -0.14, "rough_electron_barriers_at_the_semiconductors_upper_and_lower_faces_from_the_field_in_its_middle_eV": [-0.53, -0.75], "depth_of_the_deepest_atom_whose_bonding_differs_from_the_bulks_angstrom": 4.6, "k_mesh": [4, 4, 1], "largest_force_eV_per_angstrom": 0.067, "relaxation_settled": true, "thickest_mixed_layer_angstrom": 1.0, "contact_atoms": 69, "contact_atoms_over_3.6_angstrom_from_the_semiconductors": 48, "structure_from_the_learned_potential": {"lattice_angstrom": [[4.319, 8.638, 0.0], [-8.638, 4.319, 0.0], [-2.174, 0.027, 38.342]], "species": ["Zr", "Zr", "Zr", "Zr", "Zr", "Zr", "Zr", "Zr", "Ga", "Ga", "Ga", "Ga", "Zr", "Zr", "Zr", "Zr", "Zr", "Zr", "Zr", "Zr", "As", "As", "As", "As", "As", "As", "Zr", "In", "In", "In", "In", "In", "As", "As", "As", "As", "As", "In", "In", "In", "In", "In", "As", "As", "As", "As", "As", "In", "In", "In", "In", "In", "As", "As", "As", "As", "As", "In", "In", "In", "In", "In", "As", "As", "As", "As", "As", "In", "In", "In", "In", "In", "As", "As", "As", "As", "As", "In", "In", "In", "In", "In", "As", "As", "As", "As", "As", "In", "In", "In", "In", "In", "As", "As", "As", "As", "As", "As", "Zr", "Zr", "Zr", "Zr", "Zr", "Zr", "Zr", "Zr", "Ga", "Ga", "Ga", "Ga", "Zr", "Zr", "Zr", "Zr", "Zr", "Zr", "Zr", "Zr", "Ga", "Ga", "Ga", "Ga", "Zr", "Zr", "Zr", "Zr", "Zr", "Zr", "Zr", "Zr", "Ga", "Ga", "Ga", "Ga", "Zr", "Zr", "Zr", "Zr", "Zr", "Zr", "Zr", "Zr", "Ga", "Ga", "Ga", "Ga"], "cartesian_positions_angstrom": [[-1.725, 8.362, -14.457], [1.747, 4.553, -14.463], [-1.901, 4.738, -14.462], [1.916, 8.172, -14.465], [-4.533, 6.035, -14.443], [-4.092, 11.196, -14.439], [0.454, 1.929, -14.42], [-4.75, 2.345, -14.426], [-6.468, 4.296, -13.246], [-2.149, 2.134, -13.233], [-4.312, 8.615, -13.109], [0.011, 6.454, -12.954], [2.557, 6.071, -11.878], [-2.538, 6.839, -11.882], [-6.128, 6.791, -11.858], [-2.495, 10.439, -11.861], [-0.383, 3.884, -11.833], [0.394, 9.024, -11.84], [-3.932, 3.938, -11.787], [-0.365, 0.342, -11.779], [-2.157, 2.134, -10.688], [-6.466, 4.298, -10.504], [-1.681, 8.697, -9.982], [1.694, 4.217, -9.977], [2.304, 7.851, -9.912], [-2.273, 5.062, -9.909], [0.014, 6.469, -9.711], [-4.309, 8.639, -8.845], [-4.557, 4.549, -8.483], [-8.378, 4.08, -8.48], [-0.265, 3.993, -8.14], [0.283, 8.962, -8.16], [0.023, 11.106, -6.842], [-4.351, 6.66, -6.967], [-4.285, 10.611, -6.963], [-0.021, 1.839, -6.837], [0.001, 6.474, -6.898], [2.16, 6.478, -5.344], [-2.16, 2.16, -5.344], [-2.16, 6.478, -5.344], [-2.16, 10.797, -5.344], [-6.478, 6.478, -5.344], [2.16, 8.638, -3.818], [-2.16, 4.319, -3.818], [-2.16, 8.638, -3.818], [-6.478, 4.319, -3.818], [2.16, 4.319, -3.818], [-4.319, 8.638, -2.29], [0.0, 0.0, -2.29], [0.0, 4.319, -2.29], [0.0, 8.638, -2.29], [-4.319, 4.319, -2.29], [-4.319, 10.797, -0.764], [0.0, 2.16, -0.764], [0.0, 6.478, -0.764], [-4.319, 2.16, -0.764], [-4.319, 6.478, -0.764], [-2.16, 6.478, 0.764], [-2.16, 10.797, 0.764], [-6.478, 6.478, 0.764], [2.16, 6.478, 0.764], [-2.16, 2.16, 0.764], [-2.16, 8.638, 2.29], [-6.478, 4.319, 2.29], [2.16, 4.319, 2.29], [2.16, 8.638, 2.29], [-2.16, 4.319, 2.29], [0.0, 4.319, 3.818], [0.0, 8.638, 3.818], [-4.319, 4.319, 3.818], [-4.319, 8.638, 3.818], [4.319, 8.638, 3.818], [0.0, 6.478, 5.344], [-4.319, 2.16, 5.344], [-4.319, 6.478, 5.344], [-4.319, 10.797, 5.344], [0.0, 2.16, 5.344], [-6.484, 6.413, 6.851], [2.163, 6.556, 6.851], [-2.145, 2.189, 6.858], [-2.16, 6.485, 6.826], [-2.176, 10.781, 6.86], [-6.476, 8.643, 8.27], [-2.204, 4.36, 8.401], [-2.114, 8.609, 8.403], [-6.53, 4.262, 8.466], [2.209, 8.707, 8.463], [0.035, 4.461, 9.76], [-4.351, 8.508, 9.766], [0.025, 8.787, 9.94], [-4.344, 4.192, 9.939], [-0.002, 0.009, 10.083], [0.832, 6.582, 11.312], [-5.165, 6.386, 11.317], [-4.176, 10.539, 11.447], [-0.15, 2.435, 11.447], [-0.004, 10.804, 11.964], [-2.158, 6.487, 12.166], [-3.968, 8.262, 13.151], [-0.35, 4.707, 13.153], [-3.944, 4.699, 13.223], [-0.38, 8.271, 13.235], [2.517, 6.803, 13.304], [-6.844, 6.163, 13.31], [-2.463, 11.158, 13.354], [-1.859, 1.816, 13.357], [2.16, 4.325, 14.527], [4.315, 8.644, 14.541], [-2.164, 6.482, 14.666], [-0.002, 10.808, 14.71], [-2.377, 3.892, 15.875], [-1.947, 9.078, 15.874], [1.728, 8.856, 15.896], [-6.053, 4.114, 15.902], [0.425, 6.238, 15.912], [-4.749, 6.732, 15.911], [0.235, 2.583, 15.932], [-4.564, 10.385, 15.931], [-0.0, 10.803, 17.274], [2.157, 4.324, 17.214], [4.315, 8.643, 17.211], [-2.162, 6.485, 17.275], [-2.58, 11.054, 18.58], [-0.416, 4.572, 18.563], [-4.079, 4.74, 18.564], [2.406, 6.898, 18.583], [-0.25, 8.226, 18.567], [-6.736, 6.067, 18.583], [-1.743, 1.917, 18.586], [-3.906, 8.4, 18.566], [4.316, 8.642, 19.894], [-2.163, 6.484, 19.91], [-0.004, 10.802, 19.893], [2.157, 4.323, 19.896], [1.742, 8.888, 21.221], [-4.738, 6.735, 21.204], [0.248, 2.583, 21.21], [-1.921, 9.056, 21.216], [-4.578, 10.382, 21.212], [-2.409, 3.908, 21.216], [-6.066, 4.08, 21.226], [0.414, 6.235, 21.208], [-0.002, 10.802, 22.52], [2.156, 4.325, 22.575], [4.314, 8.642, 22.531], [-2.164, 6.482, 22.56]]}, "structure_relaxed_in_r2scan": {"lattice_angstrom": [[4.319, 8.638, 0.0], [-8.638, 4.319, 0.0], [-2.17, 0.031, 38.39]], "species": ["Zr", "Zr", "Zr", "Zr", "Zr", "Zr", "Zr", "Zr", "Ga", "Ga", "Ga", "Ga", "Zr", "Zr", "Zr", "Zr", "Zr", "Zr", "Zr", "Zr", "As", "As", "As", "As", "As", "As", "Zr", "In", "In", "In", "In", "In", "As", "As", "As", "As", "As", "In", "In", "In", "In", "In", "As", "As", "As", "As", "As", "In", "In", "In", "In", "In", "As", "As", "As", "As", "As", "In", "In", "In", "In", "In", "As", "As", "As", "As", "As", "In", "In", "In", "In", "In", "As", "As", "As", "As", "As", "In", "In", "In", "In", "In", "As", "As", "As", "As", "As", "In", "In", "In", "In", "In", "As", "As", "As", "As", "As", "As", "Zr", "Zr", "Zr", "Zr", "Zr", "Zr", "Zr", "Zr", "Ga", "Ga", "Ga", "Ga", "Zr", "Zr", "Zr", "Zr", "Zr", "Zr", "Zr", "Zr", "Ga", "Ga", "Ga", "Ga", "Zr", "Zr", "Zr", "Zr", "Zr", "Zr", "Zr", "Zr", "Ga", "Ga", "Ga", "Ga", "Zr", "Zr", "Zr", "Zr", "Zr", "Zr", "Zr", "Zr", "Ga", "Ga", "Ga", "Ga"], "cartesian_positions_angstrom": [[-1.714, 8.37, -14.425], [1.73, 4.535, -14.422], [-1.906, 4.729, -14.447], [1.922, 8.176, -14.448], [-4.554, 6.025, -14.415], [-4.069, 11.198, -14.414], [0.446, 1.914, -14.378], [-4.75, 2.353, -14.376], [-6.472, 4.292, -13.208], [-2.152, 2.134, -13.207], [-4.312, 8.611, -13.146], [0.012, 6.453, -12.978], [2.566, 6.056, -11.861], [-2.542, 6.846, -11.875], [-6.116, 6.812, -11.847], [-2.517, 10.412, -11.839], [-0.39, 3.899, -11.812], [0.405, 9.009, -11.809], [-3.929, 3.935, -11.762], [-0.372, 0.335, -11.761], [-2.151, 2.134, -10.652], [-6.47, 4.294, -10.467], [-1.625, 8.68, -9.981], [1.63, 4.219, -9.977], [2.352, 7.8, -9.896], [-2.333, 5.11, -9.898], [0.008, 6.458, -9.698], [-4.316, 8.662, -8.966], [-4.55, 4.547, -8.461], [-8.394, 4.085, -8.464], [-0.334, 3.977, -8.181], [0.357, 8.972, -8.211], [0.021, 11.083, -6.822], [-4.358, 6.693, -6.956], [-4.279, 10.591, -6.942], [-0.021, 1.856, -6.814], [0.002, 6.478, -6.878], [2.16, 6.478, -5.344], [-2.16, 2.16, -5.344], [-2.16, 6.478, -5.344], [-2.16, 10.797, -5.344], [-6.478, 6.478, -5.344], [2.16, 8.638, -3.818], [-2.16, 4.319, -3.818], [-2.16, 8.638, -3.818], [-6.478, 4.319, -3.818], [2.16, 4.319, -3.818], [-4.319, 8.638, -2.29], [0.0, 0.0, -2.29], [0.0, 4.319, -2.29], [0.0, 8.638, -2.29], [-4.319, 4.319, -2.29], [-4.319, 10.797, -0.764], [0.0, 2.16, -0.764], [0.0, 6.478, -0.764], [-4.319, 2.16, -0.764], [-4.319, 6.478, -0.764], [-2.16, 6.478, 0.764], [-2.16, 10.797, 0.764], [-6.478, 6.478, 0.764], [2.16, 6.478, 0.764], [-2.16, 2.16, 0.764], [-2.16, 8.638, 2.29], [-6.478, 4.319, 2.29], [2.16, 4.319, 2.29], [2.16, 8.638, 2.29], [-2.16, 4.319, 2.29], [0.0, 4.319, 3.818], [0.0, 8.638, 3.818], [-4.319, 4.319, 3.818], [-4.319, 8.638, 3.818], [4.319, 8.638, 3.818], [0.0, 6.478, 5.344], [-4.319, 2.16, 5.344], [-4.319, 6.478, 5.344], [-4.319, 10.797, 5.344], [0.0, 2.16, 5.344], [-6.481, 6.424, 6.872], [2.162, 6.54, 6.871], [-2.147, 2.192, 6.879], [-2.16, 6.482, 6.852], [-2.172, 10.771, 6.88], [-6.477, 8.642, 8.281], [-2.196, 4.356, 8.406], [-2.123, 8.607, 8.406], [-6.508, 4.268, 8.433], [2.189, 8.696, 8.433], [0.036, 4.472, 9.814], [-4.354, 8.493, 9.817], [0.02, 8.767, 9.965], [-4.338, 4.2, 9.966], [0.0, 0.006, 10.052], [0.851, 6.577, 11.312], [-5.176, 6.389, 11.312], [-4.206, 10.571, 11.421], [-0.118, 2.398, 11.421], [-0.002, 10.804, 11.925], [-2.162, 6.484, 12.12], [-3.963, 8.287, 13.181], [-0.36, 4.682, 13.181], [-3.961, 4.709, 13.215], [-0.361, 8.258, 13.213], [2.52, 6.815, 13.341], [-6.844, 6.154, 13.339], [-2.485, 11.166, 13.332], [-1.837, 1.804, 13.335], [2.157, 4.324, 14.502], [4.317, 8.643, 14.57], [-2.161, 6.484, 14.622], [-0.002, 10.803, 14.678], [-2.385, 3.904, 15.83], [-1.939, 9.063, 15.829], [1.725, 8.866, 15.885], [-6.048, 4.102, 15.883], [0.418, 6.232, 15.887], [-4.74, 6.737, 15.886], [0.23, 2.596, 15.903], [-4.553, 10.371, 15.903], [-0.003, 10.803, 17.28], [2.157, 4.325, 17.225], [4.317, 8.643, 17.222], [-2.161, 6.484, 17.288], [-2.583, 11.053, 18.605], [-0.419, 4.571, 18.598], [-4.08, 4.744, 18.594], [2.4, 6.9, 18.603], [-0.244, 8.225, 18.594], [-6.725, 6.068, 18.603], [-1.74, 1.916, 18.603], [-3.905, 8.396, 18.597], [4.315, 8.643, 19.937], [-2.162, 6.484, 19.921], [-0.002, 10.802, 19.912], [2.157, 4.324, 19.913], [1.74, 8.882, 21.236], [-4.747, 6.724, 21.25], [0.25, 2.591, 21.245], [-1.925, 9.062, 21.242], [-4.575, 10.377, 21.245], [-2.4, 3.907, 21.243], [-6.065, 4.085, 21.234], [0.423, 6.245, 21.249], [-0.003, 10.803, 22.556], [2.157, 4.324, 22.605], [4.316, 8.643, 22.572], [-2.161, 6.484, 22.604]]}}, {"contact_face": "(101)", "contact_strains_percent": [0.1, -3.4], "area_angstrom2": 111.9, "formula": "As55Ga24In47Zr52", "electron_barrier_eV": -0.54, "hole_barrier_eV": 0.79, "interface_energy_J_per_m2": -0.41, "rough_electron_barriers_at_the_semiconductors_upper_and_lower_faces_from_the_field_in_its_middle_eV": [-0.47, -0.61], "k_mesh": [4, 2, 1], "largest_force_eV_per_angstrom": 0.069, "relaxation_settled": true, "thickest_mixed_layer_angstrom": 2.4, "contact_atoms": 76, "contact_atoms_over_3.6_angstrom_from_the_semiconductors": 41, "structure_from_the_learned_potential": {"lattice_angstrom": [[8.638, 0.0, 0.0], [0.0, 12.957, 0.0], [0.916, 1.884, 38.691]], "species": ["Zr", "Zr", "Zr", "Ga", "Ga", "Ga", "Zr", "Ga", "Zr", "Zr", "Zr", "Zr", "As", "As", "As", "As", "As", "As", "Zr", "Zr", "Zr", "In", "In", "In", "In", "In", "As", "As", "As", "As", "As", "As", "In", "In", "In", "In", "In", "In", "As", "As", "As", "As", "As", "As", "In", "In", "In", "In", "In", "In", "As", "As", "As", "As", "As", "As", "In", "In", "In", "In", "In", "In", "As", "As", "As", "As", "As", "As", "In", "In", "In", "In", "In", "In", "As", "As", "As", "As", "As", "As", "In", "In", "In", "In", "In", "In", "As", "As", "As", "As", "As", "As", "In", "In", "In", "In", "In", "In", "As", "As", "As", "As", "As", "As", "In", "In", "In", "Zr", "In", "In", "In", "As", "As", "As", "As", "As", "As", "As", "Zr", "Zr", "Zr", "Zr", "Ga", "Ga", "Ga", "Ga", "Zr", "Zr", "Zr", "Zr", "Zr", "Zr", "Zr", "Zr", "Ga", "Ga", "Ga", "Ga", "Zr", "Zr", "Zr", "Zr", "Zr", "Zr", "Zr", "Zr", "Ga", "Ga", "Ga", "Ga", "Zr", "Zr", "Zr", "Zr", "Zr", "Zr", "Zr", "Zr", "Ga", "Ga", "Ga", "Ga", "Zr", "Zr", "Zr", "Zr", "Zr", "Zr", "Zr", "Zr", "Ga", "Ga", "Ga", "Ga", "Zr", "Zr", "Zr", "Zr"], "cartesian_positions_angstrom": [[3.702, 8.042, -15.296], [7.836, 11.541, -15.091], [7.936, 4.884, -14.983], [1.103, 7.156, -14.962], [5.386, 10.338, -14.943], [1.119, 0.509, -14.711], [3.583, 1.691, -14.584], [5.366, 3.758, -14.644], [7.144, 1.653, -14.464], [2.712, 5.032, -14.209], [2.739, 11.309, -14.148], [7.127, 8.263, -14.166], [5.34, 6.107, -13.846], [5.291, 12.652, -13.848], [0.962, 2.859, -13.72], [4.539, 9.062, -12.967], [0.203, 6.316, -12.788], [0.18, 10.46, -12.798], [1.902, 8.484, -12.666], [0.224, 0.164, -12.058], [6.252, 10.874, -11.999], [6.116, 2.22, -11.739], [2.969, 2.174, -11.537], [2.718, 6.042, -11.274], [6.489, 6.509, -11.268], [3.236, 10.985, -11.051], [6.553, 12.901, -10.17], [6.512, 8.841, -10.045], [1.961, 0.141, -9.948], [6.387, 4.257, -9.977], [2.229, 8.571, -9.959], [2.192, 4.028, -9.762], [4.373, 0.002, -8.492], [8.636, 8.633, -8.462], [8.556, 4.301, -8.418], [4.419, 8.636, -8.411], [8.487, 0.018, -8.315], [4.343, 4.314, -8.274], [4.339, 2.103, -6.88], [4.33, 6.507, -6.859], [4.321, 10.816, -6.925], [-0.026, 2.186, -6.859], [-0.002, 6.477, -6.922], [0.004, 10.766, -6.896], [6.478, 10.797, -5.344], [6.478, 2.16, -5.344], [6.478, 6.478, -5.344], [2.16, 10.797, -5.344], [2.16, 2.16, -5.344], [2.16, 6.478, -5.344], [6.478, 0.0, -3.818], [6.478, 4.319, -3.818], [6.478, 8.638, -3.818], [2.16, 0.0, -3.818], [2.16, 4.319, -3.818], [2.16, 8.638, -3.818], [0.0, 8.638, -2.29], [0.0, 0.0, -2.29], [0.0, 4.319, -2.29], [4.319, 8.638, -2.29], [4.319, 0.0, -2.29], [4.319, 4.319, -2.29], [0.0, 10.797, -0.764], [0.0, 2.16, -0.764], [0.0, 6.478, -0.764], [4.319, 10.797, -0.764], [4.319, 2.16, -0.764], [4.319, 6.478, -0.764], [2.16, 6.478, 0.764], [2.16, 10.797, 0.764], [2.16, 2.16, 0.764], [6.478, 6.478, 0.764], [6.478, 10.797, 0.764], [6.478, 2.16, 0.764], [2.16, 8.638, 2.29], [2.16, 0.0, 2.29], [2.16, 4.319, 2.29], [6.478, 8.638, 2.29], [6.478, 0.0, 2.29], [6.478, 4.319, 2.29], [4.319, 4.319, 3.818], [4.319, 8.638, 3.818], [4.319, 0.0, 3.818], [0.0, 4.319, 3.818], [0.0, 8.638, 3.818], [0.0, 0.0, 3.818], [4.319, 6.478, 5.344], [4.319, 10.797, 5.344], [4.319, 2.16, 5.344], [0.0, 6.478, 5.344], [0.0, 10.797, 5.344], [0.0, 2.16, 5.344], [6.479, 2.208, 6.803], [6.472, 6.606, 6.893], [6.469, 10.759, 6.836], [2.154, 2.191, 6.911], [2.169, 6.536, 6.808], [2.171, 10.787, 6.885], [1.974, 8.592, 8.372], [2.186, 4.433, 8.402], [2.274, 12.935, 8.432], [6.497, 8.744, 8.515], [6.06, 4.29, 8.466], [6.528, 12.977, 8.511], [8.456, 4.758, 9.521], [4.16, 8.359, 9.792], [0.177, 12.444, 10.011], [6.552, 2.222, 10.086], [0.043, 9.11, 10.241], [4.278, 12.866, 10.238], [3.232, 3.143, 10.57], [0.477, 2.474, 10.873], [7.336, 6.707, 11.195], [3.043, 10.327, 11.337], [2.32, 6.613, 12.341], [6.511, 10.024, 12.394], [2.167, 0.308, 12.512], [6.404, 3.515, 12.486], [0.509, 11.107, 12.672], [4.787, 7.992, 12.712], [0.368, 4.734, 12.746], [4.671, 1.519, 12.817], [6.543, 12.415, 13.117], [2.214, 9.029, 13.325], [6.42, 5.887, 13.386], [2.162, 2.676, 13.432], [8.305, 7.996, 13.354], [8.247, 1.531, 13.373], [4.003, 11.307, 13.568], [3.9, 4.754, 13.592], [6.581, 10.046, 15.147], [2.251, 6.792, 15.158], [6.543, 3.555, 15.176], [2.204, 0.337, 15.227], [8.214, 12.28, 15.264], [8.225, 5.819, 15.294], [3.921, 9.052, 15.315], [3.886, 2.554, 15.401], [1.229, 10.011, 15.736], [5.548, 0.269, 15.748], [5.54, 6.785, 15.805], [1.189, 3.53, 15.835], [8.185, 1.546, 17.098], [3.887, 11.28, 17.139], [8.216, 8.045, 17.103], [3.871, 4.803, 17.108], [1.223, 5.784, 17.584], [5.533, 2.529, 17.573], [1.221, 12.21, 17.592], [5.553, 9.001, 17.571], [7.206, 4.842, 17.925], [2.875, 1.574, 17.975], [7.202, 11.308, 17.909], [2.885, 8.067, 17.923], [1.237, 3.507, 19.272], [5.533, 0.284, 19.293], [1.226, 9.982, 19.354], [5.543, 6.728, 19.309], [2.882, 5.773, 19.644], [7.203, 2.586, 19.644], [2.877, 12.257, 19.705], [7.217, 9.032, 19.613], [0.242, 6.788, 20.123], [4.54, 3.556, 20.101], [0.225, 0.288, 20.077], [4.564, 9.995, 20.093], [2.862, 1.577, 21.457], [7.224, 11.267, 21.382], [2.898, 7.943, 21.388], [7.256, 4.847, 21.461], [4.572, 5.698, 22.029], [0.222, 2.558, 21.762], [4.516, 12.284, 21.876], [0.233, 9.032, 21.935], [1.93, 4.739, 22.128], [6.156, 1.614, 22.054], [1.857, 11.359, 22.258], [6.257, 7.955, 22.049]]}, "structure_relaxed_in_r2scan": {"lattice_angstrom": [[8.638, 0.0, 0.0], [0.0, 12.957, 0.0], [1.012, 1.869, 38.676]], "species": ["Zr", "Zr", "Zr", "Ga", "Ga", "Ga", "Zr", "Ga", "Zr", "Zr", "Zr", "Zr", "As", "As", "As", "As", "As", "As", "Zr", "Zr", "Zr", "In", "In", "In", "In", "In", "As", "As", "As", "As", "As", "As", "In", "In", "In", "In", "In", "In", "As", "As", "As", "As", "As", "As", "In", "In", "In", "In", "In", "In", "As", "As", "As", "As", "As", "As", "In", "In", "In", "In", "In", "In", "As", "As", "As", "As", "As", "As", "In", "In", "In", "In", "In", "In", "As", "As", "As", "As", "As", "As", "In", "In", "In", "In", "In", "In", "As", "As", "As", "As", "As", "As", "In", "In", "In", "In", "In", "In", "As", "As", "As", "As", "As", "As", "In", "In", "In", "Zr", "In", "In", "In", "As", "As", "As", "As", "As", "As", "As", "Zr", "Zr", "Zr", "Zr", "Ga", "Ga", "Ga", "Ga", "Zr", "Zr", "Zr", "Zr", "Zr", "Zr", "Zr", "Zr", "Ga", "Ga", "Ga", "Ga", "Zr", "Zr", "Zr", "Zr", "Zr", "Zr", "Zr", "Zr", "Ga", "Ga", "Ga", "Ga", "Zr", "Zr", "Zr", "Zr", "Zr", "Zr", "Zr", "Zr", "Ga", "Ga", "Ga", "Ga", "Zr", "Zr", "Zr", "Zr", "Zr", "Zr", "Zr", "Zr", "Ga", "Ga", "Ga", "Ga", "Zr", "Zr", "Zr", "Zr"], "cartesian_positions_angstrom": [[3.724, 8.06, -15.297], [7.842, 11.53, -15.11], [7.948, 4.903, -14.988], [1.17, 7.152, -14.965], [5.423, 10.318, -14.92], [1.136, 0.505, -14.698], [3.624, 1.688, -14.72], [5.411, 3.753, -14.612], [7.174, 1.658, -14.448], [2.728, 5.008, -14.167], [2.79, 11.303, -14.123], [7.146, 8.214, -14.167], [5.333, 6.112, -13.852], [5.353, 12.669, -13.828], [0.968, 2.874, -13.74], [4.506, 9.087, -12.949], [0.216, 6.324, -12.791], [0.172, 10.51, -12.813], [1.869, 8.511, -12.674], [0.1, 0.246, -12.042], [6.238, 10.846, -11.931], [6.16, 2.274, -11.764], [3.048, 2.199, -11.665], [2.738, 6.121, -11.225], [6.471, 6.483, -11.319], [3.317, 10.93, -10.965], [6.567, 12.878, -10.136], [6.493, 8.793, -10.022], [1.986, 0.151, -10.035], [6.403, 4.254, -9.944], [2.209, 8.582, -9.919], [2.198, 4.034, -9.813], [4.357, 0.059, -8.541], [8.618, 8.631, -8.452], [8.596, 4.294, -8.428], [4.403, 8.643, -8.396], [8.565, -0.006, -8.361], [4.322, 4.317, -8.3], [4.333, 2.122, -6.859], [4.326, 6.504, -6.845], [4.319, 10.851, -6.922], [-0.022, 2.161, -6.859], [-0.0, 6.47, -6.901], [0.0, 10.771, -6.878], [6.478, 10.797, -5.344], [6.478, 2.16, -5.344], [6.478, 6.478, -5.344], [2.16, 10.797, -5.344], [2.16, 2.16, -5.344], [2.16, 6.478, -5.344], [6.478, 0.0, -3.818], [6.478, 4.319, -3.818], [6.478, 8.638, -3.818], [2.16, 0.0, -3.818], [2.16, 4.319, -3.818], [2.16, 8.638, -3.818], [0.0, 8.638, -2.29], [0.0, 0.0, -2.29], [0.0, 4.319, -2.29], [4.319, 8.638, -2.29], [4.319, 0.0, -2.29], [4.319, 4.319, -2.29], [0.0, 10.797, -0.764], [0.0, 2.16, -0.764], [0.0, 6.478, -0.764], [4.319, 10.797, -0.764], [4.319, 2.16, -0.764], [4.319, 6.478, -0.764], [2.16, 6.478, 0.764], [2.16, 10.797, 0.764], [2.16, 2.16, 0.764], [6.478, 6.478, 0.764], [6.478, 10.797, 0.764], [6.478, 2.16, 0.764], [2.16, 8.638, 2.29], [2.16, 0.0, 2.29], [2.16, 4.319, 2.29], [6.478, 8.638, 2.29], [6.478, 0.0, 2.29], [6.478, 4.319, 2.29], [4.319, 4.319, 3.818], [4.319, 8.638, 3.818], [4.319, 0.0, 3.818], [0.0, 4.319, 3.818], [0.0, 8.638, 3.818], [0.0, 0.0, 3.818], [4.319, 6.478, 5.344], [4.319, 10.797, 5.344], [4.319, 2.16, 5.344], [0.0, 6.478, 5.344], [0.0, 10.797, 5.344], [0.0, 2.16, 5.344], [6.483, 2.21, 6.828], [6.474, 6.587, 6.921], [6.472, 10.761, 6.854], [2.148, 2.176, 6.937], [2.162, 6.538, 6.824], [2.171, 10.779, 6.916], [1.944, 8.587, 8.397], [2.19, 4.419, 8.403], [2.28, 12.931, 8.46], [6.498, 8.736, 8.496], [6.047, 4.27, 8.482], [6.506, 12.993, 8.483], [8.445, 4.799, 9.521], [4.169, 8.258, 9.786], [0.141, 12.414, 10.0], [6.518, 2.174, 10.148], [-0.001, 9.13, 10.294], [4.278, 12.782, 10.337], [3.195, 3.156, 10.602], [0.418, 2.532, 10.9], [7.247, 6.733, 11.232], [2.979, 10.282, 11.311], [2.261, 6.602, 12.343], [6.449, 10.03, 12.397], [2.104, 0.303, 12.499], [6.322, 3.527, 12.489], [0.439, 11.152, 12.68], [4.732, 8.011, 12.685], [0.301, 4.765, 12.728], [4.588, 1.546, 12.799], [6.456, 12.419, 13.135], [2.124, 9.051, 13.339], [6.322, 5.91, 13.402], [2.068, 2.688, 13.43], [8.239, 7.99, 13.416], [8.164, 1.517, 13.423], [3.914, 11.294, 13.57], [3.854, 4.74, 13.601], [6.512, 10.023, 15.135], [2.187, 6.781, 15.153], [6.501, 3.553, 15.164], [2.148, 0.319, 15.195], [8.152, 12.268, 15.26], [8.163, 5.81, 15.288], [3.85, 9.045, 15.301], [3.83, 2.544, 15.396], [1.162, 10.024, 15.746], [5.494, 0.287, 15.76], [5.485, 6.82, 15.826], [1.139, 3.557, 15.827], [8.184, 1.529, 17.072], [3.902, 11.262, 17.104], [8.224, 8.029, 17.076], [3.877, 4.786, 17.097], [1.252, 5.779, 17.598], [5.557, 2.537, 17.588], [1.251, 12.212, 17.597], [5.589, 9.009, 17.6], [7.228, 4.839, 17.912], [2.902, 1.568, 17.953], [7.226, 11.308, 17.915], [2.916, 8.062, 17.919], [1.306, 3.497, 19.28], [5.588, 0.284, 19.29], [1.288, 9.977, 19.344], [5.608, 6.736, 19.312], [2.935, 5.761, 19.618], [7.263, 2.578, 19.618], [2.932, 12.25, 19.681], [7.268, 9.034, 19.608], [0.3, 6.785, 20.12], [4.613, 3.553, 20.136], [0.299, 0.296, 20.076], [4.621, 10.012, 20.095], [2.995, 1.539, 21.45], [7.362, 11.249, 21.394], [3.027, 7.919, 21.373], [7.358, 4.813, 21.432], [4.696, 5.712, 22.024], [0.367, 2.556, 21.756], [4.667, 12.281, 21.867], [0.374, 9.03, 21.931], [2.057, 4.752, 22.132], [6.309, 1.612, 22.064], [2.015, 11.352, 22.243], [6.39, 7.96, 22.054]]}}], "notes_on_the_results": {"notes": ["in cells 1 and 2 the two interfaces together are rich in the semiconductor's anions, as the search could choose among a face's endings and add atoms; a real contact with fewer to draw on could have another barrier", "at electron barriers under 0.11 eV the Fermi level is inside r²SCAN's own conduction band, whose electrons may hold the barrier up", "in 1 of its 2 cells the two crystals have mixed, so the interface isn't abrupt: the barrier there is that of the mixed layer found, and not of the contact's own crystal and face, and the interface energy includes the heat of that reaction, as far as this thin cell and short search let it go", "the search could add or remove atoms at the chemical potentials given, as if from a reservoir, and the interface energy includes what that gained; had the two crystals been their only source, with pure elements left over, the same cells would give 0.17 J/m², or less if those elements reacted in turn"]}, "run_times": ["structure search with the learned potential PET-MAD, 2 runs (146 to 178 atoms): 559 to 844 s each on 16 vCPUs (AMD EPYC).", "r²SCAN relaxation in our DFT code (146 atoms): 194 s on 16 vCPUs (AMD EPYC).", "r²SCAN single point in our DFT code (146 atoms): 604 s on 60 vCPUs (Intel Xeon).", "r²SCAN relaxation in our DFT code (178 atoms): 343 s on 60 vCPUs (AMD EPYC).", "r²SCAN single point in our DFT code (178 atoms): 166 s on 60 vCPUs (AMD EPYC)."]}